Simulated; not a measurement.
{"formula": "C17H17NO5", "space_group": "P-1", "property": "Bader charges", "method": {"name": "r²SCAN+rVV10, with Bader's analysis of the density", "program": "our DFT code", "known_error": "In our tests on over 100 crystals, our DFT code's and VASP's mean charges of an element differed by 0.01 e in the median, and by about 0.3 e at most, in perchlorates, where our DFT code's match a calculation with all the electrons."}, "notes": ["Sites are numbered by element in the order of the structure's list, and are given only where an element's atoms differ by 0.05 e or more.", "A Bader charge is not an oxidation state: in a salt it's usually smaller, and in an alloy it also counts how the atoms share the space.", "Our own script averages the atoms' charges, and gives any maximum of the density on a bond between two like atoms of a non-metal or metalloid to those atoms.", "The remaining notes are on the crystal's structure and ground state.", "In a crystal of molecules, the gap in r²SCAN+rVV10 was typically 35 to 45% narrower than by G₀W₀ in our tests."], "values": {"mean_charges_e": {"C": 0.36, "H": 0.07, "O": -1.2, "N": -1.29}, "charges_of_unlike_sites_e": {"C1": -0.01, "C2": -0.03, "C3": 1.64, "C4": 0.03, "C5": 1.37, "C6": 1.71, "C7": -0.05, "C8": 0.42, "C9": -0.04, "C10": 0.5, "C11": 0.42, "C12": -0.04, "C13": -0.05, "C14": 0.0, "C15": -0.05, "C16": 0.34, "C17": -0.03, "H1": 0.11, "H2": 0.05, "H3": 0.04, "H4": 0.1, "H5": 0.08, "H6": 0.07, "H7": 0.04, "H8": 0.07, "H9": 0.16, "H10": 0.07, "H11": 0.05, "H12": 0.05, "H13": 0.09, "H14": 0.01, "H15": 0.02, "H16": 0.03, "H17": 0.09, "O1": -1.23, "O2": -1.15, "O3": -1.22, "O4": -1.15, "O5": -1.23}, "mean_basin_volumes_Å3": {"C": 9.3, "H": 6.4, "O": 16.5, "N": 10.5}}, "structure": {"cell": {"a": 7.807, "b": 9.692, "c": 10.501, "alpha": 71.18, "beta": 83.69, "gamma": 76.06}, "sites": [["C", "2i", -0.0081, 0.3241, 0.3497], ["C", "2i", 0.0254, 0.7057, 0.5141], ["C", "2i", 0.0812, 0.2915, 0.7038], ["C", "2i", 0.1047, 0.3155, 0.5581], ["C", "2i", 0.1415, 0.3755, 0.2745], ["C", "2i", 0.1821, 0.7634, 0.441], ["C", "2i", 0.1875, 0.8813, 0.8429], ["C", "2i", 0.2154, 0.2711, 0.9033], ["C", "2i", 0.2193, 0.7327, 0.923], ["C", "2i", 0.2474, 0.3667, 0.4865], ["C", "2i", 0.2681, 0.9714, 0.2844], ["C", "2i", 0.2849, 0.9221, 0.7227], ["C", "2i", 0.348, 0.6262, 0.8834], ["C", "2i", 0.401, 0.2151, 0.9518], ["C", "2i", 0.4143, 0.8156, 0.6838], ["C", "2i", 0.4176, 0.4514, 0.2787], ["C", "2i", 0.4475, 0.6667, 0.7641], ["H", "2i", 0.1049, 0.6926, 0.707], ["H", "2i", 0.0865, 0.9651, 0.8725], ["H", "2i", 0.133, 0.191, 0.9519], ["H", "2i", 0.1457, 0.6984, 0.0171], ["H", "2i", 0.1508, 0.3782, 0.9184], ["H", "2i", 0.2106, 0.0901, 0.2446], ["H", "2i", 0.2594, 0.0369, 0.6583], ["H", "2i", 0.2976, 0.9197, 0.2042], ["H", "2i", 0.3506, 0.3865, 0.5347], ["H", "2i", 0.3702, 0.511, 0.9471], ["H", "2i", 0.3881, 0.9523, 0.3374], ["H", "2i", 0.4025, 0.2092, 0.0571], ["H", "2i", 0.3668, 0.5439, 0.1909], ["H", "2i", 0.4556, 0.1046, 0.9411], ["H", "2i", 0.4864, 0.2889, 0.8939], ["H", "2i", 0.4894, 0.8487, 0.5899], ["H", "2i", 0.4747, 0.4943, 0.3444], ["O", "2i", 0.057, 0.7265, 0.2337], ["O", "2i", 0.135, 0.9081, 0.3747], ["O", "2i", 0.1691, 0.4009, 0.1526], ["O", "2i", 0.2272, 0.2908, 0.7595], ["O", "2i", 0.3314, 0.6886, 0.447], ["N", "2i", 0.2653, 0.3958, 0.3524]], "relaxed_in": "r²SCAN+rVV10", "starting_structure": "a measured one from the Crystallography Open Database"}, "ground_state": {"method": "r²SCAN+rVV10", "program": "our DFT code", "energy_above_hull_meV_per_atom": 198, "magnetic_order": "none"}, "notes_on_the_results": {"notes": ["The remaining notes are on the crystal's structure and ground state.", "Its volume ends 7% smaller than in the measured structure from which it began. The calculation leaves out thermal and zero-point expansion."]}, "run_times": {"this_property": ["Our DFT code, r²SCAN+rVV10 single point with Bader charges (80 atoms, 60 k-points): 65 s on 16 vCPUs (Intel Xeon)."]}}